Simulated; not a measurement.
{"formula": "Li(H2S)(SH)", "space_group": "C2/m", "property": "refractive index and optical absorption", "method": {"name": "r²SCAN+rVV10 by independent particles, moved to HSE06's gap, without excitons, local fields, phonons or spin–orbit coupling", "program": "dft", "known_error": "In our tests on 54 crystals with direct gaps over 1.2 eV, it missed the refractive index measured below the gap by 3% on average, while Abbe numbers were about a quarter too high, and absorption near the edge was often only half the measured."}, "notes": ["Local fields would lower the index and the absorption most for light polarised perpendicular to its chains.", "The remaining notes are on the crystal's structure and ground state.", "The gap in r²SCAN+rVV10 is typically 20 to 30% too narrow, by our tests."], "values": {"refractive_index_at_long_wavelengths": 1.75, "electronic_permittivity": 3.08, "refractive_index_at_589_nm": 1.8, "refractive_index_at_589_nm_by_polarisation": {"at 16° from c": 1.69, "along b": 1.83, "at 35° from a": 1.86}, "birefringence_at_long_wavelengths": 0.156, "birefringence_at_589_nm": 0.178, "abbe_number": 27, "onset_of_direct_absorption_at_1_per_μm_eV": 5.2, "onset_above_band_gap_eV": 0.09, "onset_of_direct_absorption_at_10_per_μm_eV": 5.57, "direct_absorption_at_589_nm_per_μm": 0, "efficiency_of_an_ideal_solar_cell_0.5_μm_thick_by_direct_absorption_percent": 0.0}, "structure": {"cell": {"a": 9.443, "b": 10.412, "c": 4.198, "beta": 108.5}, "sites": [["Li", "4g", 0, 0.1409, 0], ["H", "4i", 0.2552, 0, 0.876], ["H", "8j", 0.1127, 0.3522, 0.6086], ["S", "4h", 0, 0.2622, 0.5], ["S", "4i", 0.2158, 0, 0.1572]], "relaxed_in": "r²SCAN+rVV10", "starting_structure": "a calculated one, made by putting other elements into a structure from the Materials Project or the Crystallography Open Database and relaxing it with the learned potential PET-OMat"}, "ground_state": {"method": "r²SCAN+rVV10", "program": "dft", "energy_above_hull_meV_per_atom": 35, "magnetic_order": "none"}, "notes_on_the_results": {"notes": ["Every transition is moved up by 0.74 eV, which makes the least direct gap 5.17 eV, as in HSE06. The band gap in HSE06 is 5.11 eV, and without phonons nothing is absorbed between the two.", "The transition across r²SCAN+rVV10's least direct gap, at Γ, is allowed: its Kane energy 2|p|²/m is 1.77 eV, as a mean over polarisations. Another strong transition lies only 0.06 eV higher, and isn't counted.", "Some polarisation reaches 1 per μm at 5.17 eV, and at 5.54 eV all of them do, a spread of 0.37 eV. The first polarisation lies at 47° from a and the last at 16° from c, 78° apart.", "Up to 12 eV, the mean ε₂, smoothed by 0.1 eV, has peaks of 5.0 at 6.3 eV, 3.8 at 8.9 eV and 3.5 at 9.8 eV.", "The onsets share the error of HSE06's gap. In our tests on crystals other than halides to which it gave 4 to 6 eV, HSE06 missed 14 measured band gaps by 0.4 eV on average, nearly always too narrow, and 28 edges of absorption by as much, either way."]}, "run_times": {"this_property": ["HSE06 single point with band energies (12 atoms, 30 k-points, bands at 5 k-points): 9 s on 16 vCPUs (Intel Xeon).", "r²SCAN+rVV10 single point with independent-particle optics (12 atoms, 90 k-points, 59 bands, k·p interpolation between the k-points): 44 s on 4 vCPUs (Intel Xeon).", "r²SCAN+rVV10 single point with independent-particle optics (12 atoms, 90 k-points, 1 k-point for the optics, 23 empty bands): 21 s on 4 vCPUs (Intel Xeon).", "Together these used 6.7 vCPU-minutes."]}}